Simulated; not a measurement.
{"formula": "CH3CoNa3O7P2", "space_group": "P2_1/m", "property": "band gap and magnetic moments under pressure", "method": {"name": "r²SCAN+rVV10, from cells of slightly less and more volume with the shape and atoms relaxed, at 0 K", "program": "dft", "known_error": "In our tests of r²SCAN on nine mostly stiff crystals without moments, the gap's dE/d ln V was on average 1.0 eV from the measured one and its dE/dP 7 meV per GPa, though a soft crystal's error per GPa can be many times that, and those tests say nothing of a magnet's slopes."}, "notes": ["The remaining notes are on the crystal's structure and ground state.", "Without a U, the gap in r²SCAN+rVV10 of a compound with moments on an open d shell can be several times too narrow.", "r²SCAN+rVV10 can choose the wrong magnetic order, or give one to a crystal that really has none."], "caution": "Some of these results are doubtful; see the notes after them.", "structure": {"cell": {"a": 7.588, "b": 7.291, "c": 7.862, "beta": 117.97}, "sites": [["Na", "2e", 0.382, 0.25, 0.2731], ["Na", "4f", 0.2005, 0.002, 0.4731], ["Co", "2a", 0, 0, 0], ["H", "2e", 0.121, 0.25, 0.8796], ["H", "4f", 0.4738, 0.13, 0.9545], ["C", "2e", 0.5645, 0.25, 0.9637], ["P", "2e", 0.6032, 0.25, 0.7536], ["P", "2e", 0.7851, 0.25, 0.1979], ["O", "2e", 0.1035, 0.25, -0.0066], ["O", "2e", 0.3977, 0.25, 0.5763], ["O", "2e", 0.7068, 0.25, 0.3456], ["O", "4f", 0.095, 0.5748, 0.7827], ["O", "4f", 0.2826, 0.5733, 0.2381]], "relaxed_in": "r²SCAN+rVV10", "starting_structure": "a measured one from the Crystallography Open Database"}, "values": {"gap_slope_with_pressure_meV_per_GPa": -16.2, "gap_slope_with_log_volume_eV": 0.72, "least_direct_gap_slope_with_log_volume_eV": 0.58, "log_moment_slope_with_log_volume": 0.03, "hydrostatic_bulk_modulus_GPa": 44.9}, "ground_state": {"method": "r²SCAN+rVV10", "program": "dft", "energy_above_hull_meV_per_atom": 74, "band_gap_eV": 1.78, "magnetic_order": "antiferromagnetic"}, "notes_on_the_results": {"notes": ["With 2% less and more volume (steps of 0.02 in ln V), and the shape and atoms relaxed, in the same magnetic order, the pressure changes by +0.93 and −0.86 GPa, which is a bulk modulus of 44.9 GPa. Each 1% of volume changes a by 0.63%, b by 0.17% and c by 0.36%, and the angles too.", "The r²SCAN+rVV10 gap changes by −14 meV when squeezed and by +15 meV when stretched, so dE/d ln V is 0.72 eV and dE/dP is −16.2 meV per GPa.", "The least direct gap changes by −11 meV when squeezed and by +12 meV when stretched, so its dE/d ln V is 0.58 eV and its dE/dP is −12.9 meV per GPa.", "The integral of the spin density's size, which is 0.17 μB per atom, changes by −0.07% when squeezed and by +0.06% when stretched, so d ln m/d ln V is 0.03.", "A slope of under 1 eV in the volume is within the method's error, so even its sign is unsure."]}, "run_times": {"this_property": ["r²SCAN+rVV10 relaxation in a fixed cell, 7 runs (34 atoms, 5×5×5 k-mesh, spin-polarised): from 71 s (2 steps) to 3.2 min (6 steps) on 16 vCPUs (AMD EPYC), summing to 16 min.", "r²SCAN+rVV10 single point with band energies, 3 runs (34 atoms, 5×5×5 k-mesh, spin-polarised): from 44 s (bands at 51 k-points) to 60 s (bands at 70 k-points) on 16 vCPUs (AMD EPYC), summing to 2.7 min.", "Together these used 4.9 vCPU-hours."]}}